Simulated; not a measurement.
{"formula": "V3NiIr2", "space_group": "Cmmm", "property": "electric field gradients and quadrupole couplings", "method": {"name": "r²SCAN", "program": "our DFT code", "known_error": "These runs use our DFT code's usual PAW data, as the ground state did."}, "notes": ["The gradients are for atoms at rest. Vzz is the tensor's principal value of largest size. A coupling is the size of eQVzz/h, for the isotope's tabulated quadrupole moment Q (Stone, IAEA, INDC(NDS)-0833, 2021). A site's number counts its element's sites in the structure's order.", "Spin–orbit coupling is left out, which can move the gradients at and beside Ir. In our tests it moved some heavy elements' by next to nothing, and Bi's in Bi₂Se₃ by over half.", "The gradients are those of the magnetic state, whose order, uneven filling of the orbitals or slight distortion can give a site a gradient or an asymmetry that the structure's symmetry forbids. Where it makes a site's atoms differ, the largest is given. An NQR line leaves out the hyperfine field of that order, which would split it."], "caution": "Some of these results are doubtful; see the notes after them.", "values": {"sites": {"V1": {"Vzz_1e21_V_per_m2": -1.46, "asymmetry": 0.51, "isotope": "51V", "quadrupole_coupling_size_MHz": 1.84, "highest_NQR_line_MHz": 0.383}, "V2": {"Vzz_1e21_V_per_m2": -1.28, "asymmetry": 0.72, "isotope": "51V", "quadrupole_coupling_size_MHz": 1.6, "highest_NQR_line_MHz": 0.325}, "Ni": {"Vzz_1e21_V_per_m2": 0.38, "asymmetry": 0.22, "isotope": "61Ni", "quadrupole_coupling_size_MHz": 1.47, "highest_NQR_line_MHz": 0.741}, "Ir": {"Vzz_1e21_V_per_m2": 5.09, "asymmetry": 0.28, "Vzz_axis": "along c", "isotope": "191Ir", "quadrupole_coupling_size_MHz": 100, "highest_NQR_line_MHz": 50.8}}}, "structure": {"cell": {"a": 3.776, "b": 11.245, "c": 3.679}, "sites": [["V", "2a", 0, 0, 0], ["V", "4i", 0, 0.3373, 0], ["Ni", "2c", 0.5, 0, 0.5], ["Ir", "4j", 0, 0.1616, 0.5]], "relaxed_in": "r²SCAN", "starting_structure": "a calculated one from the Alexandria database"}, "ground_state": {"method": "r²SCAN", "program": "our DFT code", "energy_above_hull_meV_per_atom": 48, "magnetic_order": "antiferromagnetic", "kind_of_order_is_decided_in_this_method": false}, "notes_on_the_results": {"notes": ["By Löwdin's projections in our DFT code, Ir's d orbitals hold 7.97 electrons, and dxy + dx²−y² − (dxz + dyz)/2 − dz² is −0.01, with z along the axis of Vzz. These counts move charge from anions to cations, so they compare only between sites with like neighbours, and to about 0.03 electron. A positive imbalance makes Vzz more positive, but uneven p orbitals, which aren't counted, often outweigh it.", "The gradient at Ir is less sure than the known error says.", "The gradient at Ni is less sure than the known error says. In our repeats of gradients over 0.3 × 10²¹ V/m² that passed our other checks, our DFT code's and VASP's sizes differed by over a quarter at 17 of 48 sites of Ni, against 4% of the sites of most other elements.", "At V1, V2 and Ni, a coarser mesh of k-points may change the gradient by up to a quarter, or by 0.04 × 10²¹ V/m² where it is small.", "The remaining notes are on the crystal's structure and ground state.", "DFT often gives a metal weak moments that the real one lacks, so this one's may not be real."]}, "run_times": {"this_property": ["Our DFT code, r²SCAN single point with electric field gradients (6 atoms, 5,184 k-points, spin-polarised): 3.3 min on 16 vCPUs (Intel Xeon).", "Our DFT code, r²SCAN single point with electric field gradients on a coarser k-mesh as a check (6 atoms, 2,304 k-points, spin-polarised): 3.8 min on 4 vCPUs (Intel Xeon).", "Our DFT code, r²SCAN single point (6 atoms, 1,200 k-points, spin-polarised): 3.4 min on 4 vCPUs (AMD EPYC).", "Together these used 82 vCPU-minutes."]}}